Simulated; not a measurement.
{"formula": "CoAl2", "space_group": "P-62m", "property": "Bader charges", "method": {"name": "r²SCAN, with Bader's analysis of the density", "program": "our DFT code", "known_error": "In our tests on over 100 crystals, our DFT code's and VASP's mean charges of an element differed by 0.01 e in the median, and by about 0.3 e at most, in perchlorates, where our DFT code's match a calculation with all the electrons."}, "notes": ["Sites are numbered by element in the order of the structure's list, and are given only where an element's atoms differ by 0.05 e or more.", "A Bader charge is not an oxidation state: in a salt it's usually smaller, and in an alloy it also counts how the atoms share the space.", "Our own script averages the atoms' charges, and gives any maximum of the density on a bond between two like atoms of a non-metal or metalloid to those atoms.", "Electrons between the atoms, as in an electride, count as an atom's unless the density has a maximum there.", "The remaining notes are on the crystal's structure and ground state.", "r²SCAN puts the magnetic metals Cr, Fe and Co too low in energy beside many of their compounds, so one that has been made can seem unstable, most of all where that element is among its competing phases."], "caution": "The crystal's structure or ground state is in some doubt; see the notes after the results.", "values": {"mean_charges_e": {"Co": -3.28, "Al": 1.64}, "charges_of_unlike_sites_e": {"Co1": -4.12, "Co2": -2.86, "Al1": 1.58, "Al2": 1.69}, "mean_basin_volumes_Å3": {"Co": 24.1, "Al": 7.1}}, "structure": {"cell": {"a": 6.863, "c": 2.813}, "sites": [["Co", "1a", 0, 0, 0], ["Co", "2d", "1/3", "2/3", 0.5], ["Al", "3f", 0.3782, 0, 0], ["Al", "3g", 0.7196, 0, 0.5]], "relaxed_in": "r²SCAN", "starting_structure": "a calculated one from the Alexandria database"}, "ground_state": {"method": "r²SCAN", "program": "our DFT code", "energy_above_hull_meV_per_atom": 106, "magnetic_order": "none"}, "notes_on_the_results": {"notes": ["The remaining notes are on the crystal's structure and ground state.", "Another structure of this formula, one from Alexandria in space group Fd-3m, lies 60 meV per atom below the crystal."]}, "run_times": {"this_property": ["Our DFT code, r²SCAN single point with Bader charges (9 atoms, 882 k-points): 47 s on 4 vCPUs (Intel Xeon)."]}}